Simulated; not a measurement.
{"formula": "AgAu5Zn", "space_group": "P4/mmm", "property": "Mössbauer parameters", "of": {"nucleus": "197Au"}, "method": {"name": "r²SCAN", "program": "dft", "known_error": "Those of linear gold(I) were 11 to 38% too small, and those of square-planar gold(III) up to 1.9 mm/s off, most of all where the measured one is near zero."}, "notes": ["Spin–orbit coupling is left out, which can move the gradients at and beside Au. In our tests it moved some heavy elements' by next to nothing, and Bi's in Bi₂Se₃ by over half."], "structure": {"cell": {"a": 4.076, "c": 7.505}, "sites": [["Ag", "1a", 0, 0, 0], ["Au", "1c", 0.5, 0.5, 0], ["Au", "4i", 0, 0.5, 0.2817], ["Zn", "1d", 0.5, 0.5, 0.5]], "relaxed_in": "r²SCAN", "starting_structure": "a calculated one from the Alexandria database"}, "values": {"sites": {"Au1": {"isomer_shift_mm_per_s": null, "quadrupole_splitting_mm_per_s": -0.42, "Vzz_1e21_V_per_m2": -4.0, "asymmetry": 0, "Vzz_axis": "along c"}, "Au2": {"isomer_shift_mm_per_s": null, "quadrupole_splitting_mm_per_s": -0.73, "Vzz_1e21_V_per_m2": -6.62, "asymmetry": 0.5, "Vzz_axis": "at right angles to c"}}}, "ground_state": {"method": "r²SCAN", "program": "dft", "energy_above_hull_meV_per_atom": 33, "magnetic_order": "none"}, "notes_on_the_results": {"notes": ["The parameters are for atoms at rest. Velocities are for the γ ray of 77.3 keV. The splitting has the sign of eQVzz, for the ground level's tabulated quadrupole moment Q of +547 mb (Stone, IAEA, INDC(NDS)-0833, 2021). A site's number counts its element's sites in the structure's order.", "At Au1 the isomer shift comes out as −0.09 mm/s.", "At Au2 the isomer shift comes out as +1.02 mm/s.", "By Löwdin's projections in the DFT code, Au1's d orbitals hold 9.80 electrons, and dxy + dx²−y² − (dxz + dyz)/2 − dz² is +0.01, with z along the axis of Vzz; Au2's d orbitals hold 9.78 electrons, and dxy + dx²−y² − (dxz + dyz)/2 − dz² is +0.03, with z along the axis of Vzz. These counts move charge from anions to cations, so they compare only between sites with like neighbours, and to about 0.03 electron. A positive imbalance makes Vzz more positive, but uneven p orbitals, which aren't counted, often outweigh it.", "The isomer shift is against a source in Pt, from the density at the nucleus by a straight line that is fitted to the measured shifts of 12 sites. It misses those by nearly a fifth of their range, so the shift isn't given as a value."]}, "run_times": {"this_property": ["r²SCAN single point with electric field gradients (7 atoms, 3,150 k-points): 90 s on 4 vCPUs (Intel Xeon).", "r²SCAN single point with electric field gradients on a coarser k-mesh as a check (7 atoms, 1,452 k-points): 39 s on 4 vCPUs (Intel Xeon).", "r²SCAN single point (7 atoms, 720 k-points): 19 s on 4 vCPUs (AMD EPYC).", "Together these used 9.9 vCPU-minutes."]}}